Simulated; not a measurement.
{"formula": "La2YHfN4", "space_group": "P2/m", "property": "relaxed structure and formation energy", "method": {"name": "r²SCAN", "program": "dft", "known_error": "On compounds other than oxides and halides in our tests, it missed measured formation enthalpies by 0.06 eV per atom and volumes by 1.6% on average. Its competing phases and elements may have used any of our builds. Put on one zero, their energies agreed within 0.13 meV per atom in nine of ten, but about one magnetic run in fifty ended in another state."}, "notes": ["A learned potential took the relaxation's first steps, and DFT finished it. No distortion of lower symmetry was looked for, except any that an order of spins or orbitals brings, so the crystal may be unstable against one.", "The values with spin–orbit coupling rest on a further run, with no atom moved. All the others leave it out.", "The hull is built from a list of measured and predicted phases of these elements, in the same method. Most of those were relaxed by a learned potential and then loosely by DFT, which in a few left the potential's cell as it was.", "In our tests the cohesive energies of 22 transition metals missed by 0.4 eV per atom on average, and a compound carries its elements' errors in proportion.", "The states at the Fermi level are averaged over about 0.1 eV.", "A label such as La1 counts that element's sites, in the structure's order.", "Our list of phases has no other structure of this formula, so none was compared."], "values": {"formation_energy_eV_per_atom": -1.725, "energy_above_hull_meV_per_atom": 39, "cohesive_energy_eV_per_atom": 6.41, "band_gap_eV": 0.0, "states_at_fermi_level_per_eV_per_atom": 0.17, "unenhanced_sommerfeld_coefficient_mJ_per_K2_per_mol_of_atoms": 0.41, "density_g_per_cm3": 8.13, "volume_Å3_per_atom": 15.34, "magnetic_order": "none", "formation_energy_with_spin_orbit_eV_per_atom": -1.723, "band_gap_with_spin_orbit_eV": 0.0, "states_at_fermi_level_with_spin_orbit_per_eV_per_atom": 0.17, "dimensions_of_bonding": 3, "is_polar": false, "nearest_neighbours_Å": {"Hf–N": 2.29, "Y–N": 2.43, "La–N": 2.56}, "neighbours": {"La1": "6 N (4 at 2.65 and 2 at 2.69 Å), 6 La (2 at 3.47 and 4 at 3.48 Å), 4 Y at 3.55 Å and 2 Hf at 3.56 Å [LaN₆ octahedron, angles 82 to 98°]", "La2": "6 N at 2.56 Å, 6 La (2 at 3.47 and 4 at 3.48 Å), 4 Hf at 3.55 Å and 2 Y at 3.56 Å [LaN₆ octahedron, angles 81 to 99°]", "Y": "6 N at 2.43 Å, 2 Y at 3.47 Å, 4 Hf at 3.48 Å and 6 La (4 at 3.55 and 2 at 3.56 Å) [YN₆ octahedron, angles 83 to 97°]", "Hf": "6 N (2 at 2.29 and 4 at 2.33 Å), 2 Hf at 3.47 Å, 4 Y at 3.48 Å and 6 La (4 at 3.55 and 2 at 3.56 Å) [HfN₆ octahedron, angles 84 to 96°]", "N1": "1 Hf at 2.29 Å, 2 Y at 2.43 Å and 3 La (2 at 2.56 and 1 at 2.69 Å)", "N2": "2 Hf at 2.33 Å, 1 Y at 2.43 Å and 3 La (1 at 2.56 and 2 at 2.65 Å)"}, "lowest_mixture_of_other_formulas": [{"formula": "LaHfN2", "space_group": "R-3m", "share_of_atoms": 0.4, "formation_energy_eV_per_atom": -1.777, "structure_is_from": "Alexandria"}, {"formula": "LaN", "space_group": "I4mm", "share_of_atoms": 0.3, "formation_energy_eV_per_atom": -1.531, "structure_is_from": "our own calculations"}, {"formula": "Y5HfN6", "space_group": "C2/m", "share_of_atoms": 0.3, "formation_energy_eV_per_atom": -1.98, "structure_is_from": "Alexandria"}], "energy_above_that_mixture_meV_per_atom": 39}, "structure": {"cell": {"a": 6.027, "b": 3.467, "c": 6.203, "beta": 108.76}, "sites": [["La", "1a", 0, 0, 0], ["La", "1e", 0.5, 0.5, 0], ["Y", "1f", 0, 0.5, 0.5], ["Hf", "1g", 0.5, 0, 0.5], ["N", "2m", 0.2575, 0, 0.7177], ["N", "2n", 0.2758, 0.5, 0.2872]], "relaxed_in": "r²SCAN", "before_relaxation": {"source": "a calculated one from the Alexandria database", "space_group": "P2/m", "cell": {"a": 6.045, "b": 3.48, "c": 6.203, "beta": 108.79}, "sites": [["La", "1a", 0, 0, 0], ["La", "1e", 0.5, 0.5, 0], ["Y", "1f", 0, 0.5, 0.5], ["Hf", "1g", 0.5, 0, 0.5], ["N", "2m", 0.2582, 0, 0.7194], ["N", "2n", 0.276, 0.5, 0.2862]]}}, "notes_on_the_results": {"notes": ["Through its 6 N, La1 shares edges with 6 La, 4 Y and 2 Hf, and corners with 6 Hf. Through its 6 N, La2 shares edges with 6 La, 2 Y and 4 Hf, and corners with 6 Y. Through its 6 N, Y shares edges with 6 La, 2 Y and 4 Hf, and corners with 6 La. Through its 6 N, Hf shares edges with 6 La, 4 Y and 2 Hf, and corners with 6 La.", "The formation energy is relative to double hcp La, hcp Y (ferromagnetic in r²SCAN, unlike the real metal; the moments lower that metal by about 40 meV per Y atom), hcp Hf and N₂ molecules.", "The LaN in the mixture lies 12 meV per atom below a measured form, which is in space group Fm-3m (COD 1537959).", "No lower state came from starting with parallel spins."]}, "run_times": {"relaxation_and_ground_state": ["The learned potential PET-MAD, first guess at the structure, which DFT may not use (8 atoms): 15 s on 4 vCPUs (AMD EPYC).", "r²SCAN single point, 4 runs (8 atoms): from 11 s (250 k-points, light settings) to 19 s (250 k-points, spin-polarised, light settings) on 4 vCPUs (AMD EPYC), summing to 60 s.", "r²SCAN single point (8 atoms, 686 k-points): 11 s on 16 vCPUs (AMD EPYC).", "r²SCAN relaxation (8 atoms, 324 k-points, 5 steps): 10 s on 16 vCPUs (AMD EPYC).", "r²SCAN single point with band energies (8 atoms, 384 k-points, bands at 487 k-points): 12 s on 16 vCPUs (AMD EPYC).", "r²SCAN single point with density of states (8 atoms, 150 k-points, 1,200-point k-mesh for the density of states): 14 s on 16 vCPUs (AMD EPYC).", "r²SCAN+SOC single point with density of states (8 atoms, 150 k-points, 1,200-point k-mesh for the density of states): 32 s on 16 vCPUs (AMD EPYC).", "Together these used 26 vCPU-minutes."]}}